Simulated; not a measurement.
{"formula": "MnAl2", "space_group": "Cmmm", "property": "optical response and colour of a metal", "method": {"name": "r²SCAN", "program": "dft", "known_error": "In our tests on 21 metals, its reflectance near 633 nm missed the measured one by 4 percentage points in the median, but by 19 to 28 in copper, TiN and AuAl₂, and in an earlier test by 38 in VN."}, "notes": ["The spectrum is that of independent particles, without local fields or spin–orbit coupling. The free electrons' damping isn't calculated, but taken as 0.1 eV. The transitions between bands are smeared by 0.1 eV, and their lifetimes, which would smooth peaks and dips, are left out.", "A reflectance is a flat surface's at normal incidence, and the colour is that of its mirror reflection in daylight. They and ε are means over polarisations. The film is free-standing and has that mean ε, and the sunlight is AM1.5G. The sphere is far smaller than the wavelength, and a value for a range is a mean over photon energy.", "These are the figures of the magnetic order that is given, and can change much with that order. The plasma energy and colour can be far off if the moments are false.", "The lowest plasmon is taken as the first energy at which ε₁ rises through zero with an ε₂ under 2, or under 5 if that zero is sharp. The strongest peak of energy loss can lie far higher. Over 8 eV ε₁ often grazes zero, so the plasmon can be many eV wide, and another zero could have counted. Its energy hasn't been tested against measurement.", "The remaining notes are on the crystal's structure and ground state.", "r²SCAN can give a metal moments that are too large, or that the real one lacks, and can choose the wrong order.", "r²SCAN's large moments on Mn made several metals' volumes over 5% too large in our tests."], "structure": {"cell": {"a": 3.89, "b": 11.697, "c": 3.777}, "sites": [["Mn", "4i", 0, 0.3425, 0], ["Al", "2a", 0, 0, 0], ["Al", "2c", 0.5, 0, 0.5], ["Al", "4j", 0, 0.1732, 0.5]], "relaxed_in": "r²SCAN", "starting_structure": "a calculated one from the Alexandria database"}, "values": {"unscreened_plasma_energy_of_free_electrons_eV": 3.24, "least_unscreened_plasma_energy_over_polarisations_eV": 2.25, "polarisation_of_plasmon_and_onset": "along c", "lowest_plasmon_eV": 17.1, "interband_onset_eV": null, "reflectance_percent": {"450 nm": 58, "550 nm": 59, "633 nm": 61, "650 nm": 60}, "permittivity_at_633_nm": {"ε1": 0.64, "ε2": 31}, "interband_ε2": {"0.5 eV": 44, "0.75 eV": 49, "1 eV": 42, "1.25 eV": 37, "1.5 eV": 36, "2 eV": 31, "3 eV": 16, "5 eV": 13}, "colour_CIELAB": {"L*": 81, "a*": 1, "b*": 1, "C*": 2}, "sunlight_absorbed_by_an_opaque_piece_percent": 40, "daylight_through_a_10_nm_film_percent": 16, "width_of_hyperbolic_range_eV": 0.0, "absorption_of_a_small_sphere_in_water_um2_per_um3": {"400 to 700 nm": 12, "700 to 1350 nm": 3.5}, "mean_interband_ε2_from_800_to_2500_nm": 42}, "ground_state": {"method": "r²SCAN", "program": "dft", "energy_above_hull_meV_per_atom": 11, "magnetic_order": "antiferromagnetic"}, "notes_on_the_results": {"notes": ["The free electrons' plasma energy is 3.24 eV (3.3 along a, 2.3 along b and 4.0 along c). The plasmon is given for light polarised along c, where the crystal conducts best. That polarisation's ε₁ first rises through zero at 0.52 eV, but with an ε₂ of 41 that is too damped to count as a plasmon. The lowest zero that is sharp, or has little loss, is the plasmon at 17.10 eV.", "For light polarised along c, the ε₂ of the transitions between bands is already over 1 at 0.3 eV, the lowest energy that is looked at, so no onset is given. A clear window, in which it stays under 1 just above the plasmon, is looked for only where the plasmon lies under 5 eV.", "At 633 nm, by axis, ε is 0.30 + 29i along a, 3.8 + 36i along b and −2.2 + 30i along c.", "The absorption of a small sphere of it in water has no strong, clear peak between 0.5 and 5 eV, but rises to 41 μm² per μm³ by 5 eV. The sphere's plasmon needs ε₁ near −3.5 and a small ε₂.", "From 1.65 eV to 2.06 eV, ε₁ is negative for one polarisation and positive for another, and that is the widest of several such stretches. But to count as hyperbolic it has to be larger in size than ε₂ in both, and no such range is 0.05 eV wide. Within that stretch it comes nearest at 1.98 eV, where ε is −0.27 + 29i along a, 3.1 + 36i along b and −2.6 + 29i along c."]}, "run_times": {"this_property": ["r²SCAN single point with independent-particle optics (12 atoms, 486 k-points, 118 bands, k·p interpolation between the k-points, spin-polarised): 1.8 min on 16 vCPUs (AMD EPYC)."]}}